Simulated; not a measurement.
{"series": "recombinative desorption, as the crystal changes (reaction: H* + H* → H₂(g); face: (001)-2×1; cover of the other sites: none; site: the two atoms of one dimer)", "what_changes": "the crystal", "about": "These values are gathered from the members' own records, and the series may have further members that aren't given here. A pair of members is compared in the methods that have both. The methods disagree on it if two put it in opposite orders, each by more than any stated margin, and it's otherwise too close to tell if one is within that margin. Signs are counted likewise. A percentage is null where the mean size is within the margin. Agreement between methods doesn't show that they're right.", "quantities": [{"quantity": "the barrier from the lowest earlier minimum on the surface to the saddle, in eV", "methods_and_checks": ["Plane-wave PAW DFT on slabs in the DFT code, with no zero-point terms. A learned potential proposed the structures, r²SCAN+rVV10 converged them, and any other method is a single point on those. This sort of step missed our check against measurements. Against 6 measured barriers to the desorption of H₂ from Si, Ge and diamond, and of HCl and HBr from Ge, with zero-point terms added and the lowest of our mechanisms for each, r²SCAN+rVV10 was off by 0.33 eV on average (15% of their mean size), and too high in 4. On the same structures the error was 0.34 eV (15%) in HSE06-D3(BJ), 0.43 eV (19%) in rev-vdW-DF2, 0.49 eV (21%) in RPBE. Of 8 differences over 0.3 eV between those cases, r²SCAN+rVV10 had the right sign in 8, and was off by 0.63 eV (39%) on average. Most of the references rest on desorption peaks with an assumed prefactor, and are uncertain by about 15%. The largest misses, on diamond, are each for one mechanism. RPBE has no dispersion term, so can put a state that dispersion binds, as it does a large adsorbed molecule, far too high. The methods' agreement is therefore also counted without it."], "members": [{"member": "Ge, at the two atoms of one dimer (Ge–H and Ge–H)", "note": "Its own record lists a doubt.", "r²SCAN+rVV10": 1.97, "HSE06-D3(BJ)": 1.98, "rev-vdW-DF2": 1.7, "RPBE": 1.74}, {"member": "Si, at the two atoms of one dimer (Si–H and Si–H)", "r²SCAN+rVV10": 2.47, "HSE06-D3(BJ)": 2.43, "rev-vdW-DF2": 2.32, "RPBE": 2.33}, {"member": "Si₀.₂₅Ge₀.₇₅, at the two atoms of one dimer (Si–H and Si–H)", "r²SCAN+rVV10": 2.46, "HSE06-D3(BJ)": 2.42, "rev-vdW-DF2": 2.26, "RPBE": 2.27}, {"member": "Si₀.₅Ge₀.₅, at the two atoms of one dimer (Si–H and Si–H)", "r²SCAN+rVV10": 2.47, "HSE06-D3(BJ)": 2.42, "rev-vdW-DF2": 2.29, "RPBE": 2.3}, {"member": "Si₀.₇₅Ge₀.₂₅, at the two atoms of one dimer (Si–H and Si–H)", "r²SCAN+rVV10": 2.46, "HSE06-D3(BJ)": 2.42, "rev-vdW-DF2": 2.29, "RPBE": 2.3}], "agreement": {"margin": 0.03, "all methods but RPBE": {"on_each_member's_sign": {"agree": 5, "disagree": 0}, "on_each_pair's_order": {"agree": 4, "disagree": 0, "too_close_to_tell": 6}}, "all methods": {"on_each_member's_sign": {"agree": 5, "disagree": 0}, "on_each_pair's_order": {"agree": 4, "disagree": 0, "too_close_to_tell": 6}}, "HSE06-D3(BJ) against r²SCAN+rVV10": {"on_each_member's_sign": {"agree": 5, "disagree": 0}, "on_each_pair's_order": {"agree": 4, "disagree": 0, "too_close_to_tell": 6}, "mean_difference": -0.032, "mean_absolute_difference_as_percent_of_the_mean_size": 1.5, "mean_absolute_difference_in_changes_between_members_as_percent_of_their_mean_size": 11.9}, "rev-vdW-DF2 against r²SCAN+rVV10": {"on_each_member's_sign": {"agree": 5, "disagree": 0}, "on_each_pair's_order": {"agree": 4, "disagree": 0, "too_close_to_tell": 6}, "mean_difference": -0.194, "mean_absolute_difference_as_percent_of_the_mean_size": 8.2, "mean_absolute_difference_in_changes_between_members_as_percent_of_their_mean_size": 26.7}, "RPBE against r²SCAN+rVV10": {"on_each_member's_sign": {"agree": 5, "disagree": 0}, "on_each_pair's_order": {"agree": 4, "disagree": 0, "too_close_to_tell": 6}, "mean_difference": -0.178, "mean_absolute_difference_as_percent_of_the_mean_size": 7.5, "mean_absolute_difference_in_changes_between_members_as_percent_of_their_mean_size": 20.8}}}, {"quantity": "the largest rise on the whole way from the reactants to the products, any desorption included, in eV", "methods_and_checks": ["Plane-wave PAW DFT on slabs in the DFT code, with no zero-point terms. A learned potential proposed the structures, r²SCAN+rVV10 converged them, and any other method is a single point on those. This sort of step missed our check against measurements. Against 6 measured barriers to the desorption of H₂ from Si, Ge and diamond, and of HCl and HBr from Ge, with zero-point terms added and the lowest of our mechanisms for each, r²SCAN+rVV10 was off by 0.33 eV on average (15% of their mean size), and too high in 4. On the same structures the error was 0.34 eV (15%) in HSE06-D3(BJ), 0.43 eV (19%) in rev-vdW-DF2, 0.49 eV (21%) in RPBE. Of 8 differences over 0.3 eV between those cases, r²SCAN+rVV10 had the right sign in 8, and was off by 0.63 eV (39%) on average. Most of the references rest on desorption peaks with an assumed prefactor, and are uncertain by about 15%. The largest misses, on diamond, are each for one mechanism. RPBE has no dispersion term, so can put a state that dispersion binds, as it does a large adsorbed molecule, far too high. The methods' agreement is therefore also counted without it."], "members": [{"member": "Ge, at the two atoms of one dimer (Ge–H and Ge–H)", "note": "Its own record lists a doubt.", "r²SCAN+rVV10": 1.97, "HSE06-D3(BJ)": 1.98, "rev-vdW-DF2": 1.7, "RPBE": 1.74}, {"member": "Si, at the two atoms of one dimer (Si–H and Si–H)", "r²SCAN+rVV10": 2.47, "HSE06-D3(BJ)": 2.43, "rev-vdW-DF2": 2.32, "RPBE": 2.33}, {"member": "Si₀.₂₅Ge₀.₇₅, at the two atoms of one dimer (Si–H and Si–H)", "r²SCAN+rVV10": 2.46, "HSE06-D3(BJ)": 2.42, "rev-vdW-DF2": 2.26, "RPBE": 2.27}, {"member": "Si₀.₅Ge₀.₅, at the two atoms of one dimer (Si–H and Si–H)", "r²SCAN+rVV10": 2.47, "HSE06-D3(BJ)": 2.42, "rev-vdW-DF2": 2.29, "RPBE": 2.3}, {"member": "Si₀.₇₅Ge₀.₂₅, at the two atoms of one dimer (Si–H and Si–H)", "r²SCAN+rVV10": 2.46, "HSE06-D3(BJ)": 2.42, "rev-vdW-DF2": 2.29, "RPBE": 2.3}], "agreement": {"margin": 0.03, "all methods but RPBE": {"on_each_member's_sign": {"agree": 5, "disagree": 0}, "on_each_pair's_order": {"agree": 4, "disagree": 0, "too_close_to_tell": 6}}, "all methods": {"on_each_member's_sign": {"agree": 5, "disagree": 0}, "on_each_pair's_order": {"agree": 4, "disagree": 0, "too_close_to_tell": 6}}, "HSE06-D3(BJ) against r²SCAN+rVV10": {"on_each_member's_sign": {"agree": 5, "disagree": 0}, "on_each_pair's_order": {"agree": 4, "disagree": 0, "too_close_to_tell": 6}, "mean_difference": -0.032, "mean_absolute_difference_as_percent_of_the_mean_size": 1.5, "mean_absolute_difference_in_changes_between_members_as_percent_of_their_mean_size": 11.9}, "rev-vdW-DF2 against r²SCAN+rVV10": {"on_each_member's_sign": {"agree": 5, "disagree": 0}, "on_each_pair's_order": {"agree": 4, "disagree": 0, "too_close_to_tell": 6}, "mean_difference": -0.194, "mean_absolute_difference_as_percent_of_the_mean_size": 8.2, "mean_absolute_difference_in_changes_between_members_as_percent_of_their_mean_size": 26.7}, "RPBE against r²SCAN+rVV10": {"on_each_member's_sign": {"agree": 5, "disagree": 0}, "on_each_pair's_order": {"agree": 4, "disagree": 0, "too_close_to_tell": 6}, "mean_difference": -0.178, "mean_absolute_difference_as_percent_of_the_mean_size": 7.5, "mean_absolute_difference_in_changes_between_members_as_percent_of_their_mean_size": 20.8}}}, {"quantity": "the reaction energy, in eV", "methods_and_checks": ["Plane-wave PAW DFT on slabs in the DFT code, with no zero-point terms. A learned potential proposed the structures, r²SCAN+rVV10 converged them, and any other method is a single point on those. This sort of step missed our check against measurements. Against 6 measured barriers to the desorption of H₂ from Si, Ge and diamond, and of HCl and HBr from Ge, with zero-point terms added and the lowest of our mechanisms for each, r²SCAN+rVV10 was off by 0.33 eV on average (15% of their mean size), and too high in 4. On the same structures the error was 0.34 eV (15%) in HSE06-D3(BJ), 0.43 eV (19%) in rev-vdW-DF2, 0.49 eV (21%) in RPBE. Of 8 differences over 0.3 eV between those cases, r²SCAN+rVV10 had the right sign in 8, and was off by 0.63 eV (39%) on average. Most of the references rest on desorption peaks with an assumed prefactor, and are uncertain by about 15%. The largest misses, on diamond, are each for one mechanism. RPBE has no dispersion term, so can put a state that dispersion binds, as it does a large adsorbed molecule, far too high. The methods' agreement is therefore also counted without it."], "members": [{"member": "Ge, at the two atoms of one dimer (Ge–H and Ge–H)", "note": "Its own record lists a doubt.", "r²SCAN+rVV10": 1.23, "HSE06-D3(BJ)": 1.2, "rev-vdW-DF2": 0.82, "RPBE": 0.68}, {"member": "Si, at the two atoms of one dimer (Si–H and Si–H)", "r²SCAN+rVV10": 2.1, "HSE06-D3(BJ)": 2.04, "rev-vdW-DF2": 1.82, "RPBE": 1.68}, {"member": "Si₀.₂₅Ge₀.₇₅, at the two atoms of one dimer (Si–H and Si–H)", "r²SCAN+rVV10": 2.03, "HSE06-D3(BJ)": 1.97, "rev-vdW-DF2": 1.69, "RPBE": 1.56}, {"member": "Si₀.₅Ge₀.₅, at the two atoms of one dimer (Si–H and Si–H)", "r²SCAN+rVV10": 2.03, "HSE06-D3(BJ)": 1.97, "rev-vdW-DF2": 1.71, "RPBE": 1.57}, {"member": "Si₀.₇₅Ge₀.₂₅, at the two atoms of one dimer (Si–H and Si–H)", "r²SCAN+rVV10": 2.04, "HSE06-D3(BJ)": 1.98, "rev-vdW-DF2": 1.75, "RPBE": 1.61}], "agreement": {"margin": 0.03, "all methods but RPBE": {"on_each_member's_sign": {"agree": 5, "disagree": 0}, "on_each_pair's_order": {"agree": 7, "disagree": 0, "too_close_to_tell": 3}}, "all methods": {"on_each_member's_sign": {"agree": 5, "disagree": 0}, "on_each_pair's_order": {"agree": 7, "disagree": 0, "too_close_to_tell": 3}}, "HSE06-D3(BJ) against r²SCAN+rVV10": {"on_each_member's_sign": {"agree": 5, "disagree": 0}, "on_each_pair's_order": {"agree": 7, "disagree": 0, "too_close_to_tell": 3}, "mean_difference": -0.054, "mean_absolute_difference_as_percent_of_the_mean_size": 2.9, "mean_absolute_difference_in_changes_between_members_as_percent_of_their_mean_size": 3.4}, "rev-vdW-DF2 against r²SCAN+rVV10": {"on_each_member's_sign": {"agree": 5, "disagree": 0}, "on_each_pair's_order": {"agree": 7, "disagree": 0, "too_close_to_tell": 3}, "mean_difference": -0.328, "mean_absolute_difference_as_percent_of_the_mean_size": 17.4, "mean_absolute_difference_in_changes_between_members_as_percent_of_their_mean_size": 17.7}, "RPBE against r²SCAN+rVV10": {"on_each_member's_sign": {"agree": 5, "disagree": 0}, "on_each_pair's_order": {"agree": 7, "disagree": 0, "too_close_to_tell": 3}, "mean_difference": -0.466, "mean_absolute_difference_as_percent_of_the_mean_size": 24.7, "mean_absolute_difference_in_changes_between_members_as_percent_of_their_mean_size": 17.1}}}]}